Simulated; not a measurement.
{"formula": "Ca2Pd4As3P", "space_group": "P-4m2", "property": "relaxed structure and formation energy", "method": {"name": "r²SCAN", "program": "dft", "known_error": "On compounds other than oxides and halides in our tests, it missed measured formation enthalpies by 0.06 eV per atom and volumes by 1.6% on average. Its competing phases and elements may have used any of our builds. Put on one zero, their energies agreed within 0.13 meV per atom in nine of ten, but about one magnetic run in fifty ended in another state."}, "notes": ["A learned potential took the relaxation's first steps, and DFT finished it. No distortion of lower symmetry was looked for, except any that an order of spins or orbitals brings, so the crystal may be unstable against one.", "The hull is built from a list of measured and predicted phases of these elements, in the same method. Most of those were relaxed by a learned potential and then loosely by DFT, which in a few left the potential's cell as it was.", "In our tests the cohesive energies of 22 transition metals missed by 0.4 eV per atom on average, and a compound carries its elements' errors in proportion.", "The states at the Fermi level are averaged over about 0.1 eV.", "A label such as Pd1 counts that element's sites, in the structure's order.", "Our list of phases has no other structure of this formula, so none was compared."], "values": {"formation_energy_eV_per_atom": -0.783, "energy_above_hull_meV_per_atom": 61, "cohesive_energy_eV_per_atom": 4.04, "band_gap_eV": 0.0, "states_at_fermi_level_per_eV_per_atom": 0.42, "unenhanced_sommerfeld_coefficient_mJ_per_K2_per_mol_of_atoms": 0.98, "density_g_per_cm3": 6.76, "volume_Å3_per_atom": 18.69, "magnetic_order": "none", "dimensions_of_bonding": 3, "is_polar": false, "nearest_neighbours_Å": {"Pd–As": 2.45, "Pd–P": 2.46, "Ca–As": 3.27}, "neighbours": {"Ca": "6 As (2 at 3.27 and 4 at 3.28 Å) and 2 P at 3.27 Å [1 more As at 3.89 Å]", "Pd1 and Pd2": "4 As at 2.56 Å and 4 Pd at 3.06 Å [PdAs₄ tetrahedron, angles 106 to 116°]", "Pd3": "3 As (1 at 2.45 and 2 at 2.46 Å) and 2 P at 2.46 Å [distorted PdAs₃P₂ square pyramid]", "As1": "4 Pd at 2.46 Å and 4 Ca at 3.27 Å", "As2": "5 Pd (1 at 2.45 and 4 at 2.56 Å) and 4 Ca at 3.28 Å", "P": "4 Pd at 2.46 Å and 4 Ca at 3.27 Å"}, "shortest_distances_of_other_pairs_Å": {"Ca–Pd": 3.32}, "lowest_mixture_of_other_formulas": [{"formula": "Ca2Pd3As3", "space_group": "Immm", "share_of_atoms": 0.48, "formation_energy_eV_per_atom": -0.917, "structure_is_by_analogy": true}, {"formula": "Ca2Pd4P3", "space_group": "I-4m2", "share_of_atoms": 0.3, "formation_energy_eV_per_atom": -0.978, "structure_is_by_analogy": true}, {"formula": "PdAs2", "space_group": "Pa-3", "share_of_atoms": 0.14, "formation_energy_eV_per_atom": -0.345, "structure_is_from": "the Materials Project"}, {"formula": "CaPd3As2", "space_group": "C2/m", "share_of_atoms": 0.08, "formation_energy_eV_per_atom": -0.775, "structure_is_from": "Alexandria"}], "energy_above_that_mixture_meV_per_atom": 61}, "structure": {"cell": {"a": 4.331, "c": 9.964}, "sites": [["Ca", "2g", 0, 0.5, 0.2545], ["Pd", "1a", 0, 0, 0], ["Pd", "1b", 0.5, 0.5, 0], ["Pd", "2g", 0, 0.5, 0.6181], ["As", "1c", 0.5, 0.5, 0.5], ["As", "2g", 0, 0.5, 0.8637], ["P", "1d", 0, 0, 0.5]], "relaxed_in": "r²SCAN", "before_relaxation": {"source": "a calculated one from the Alexandria database", "space_group": "P-4m2", "cell": {"a": 4.372, "c": 9.999}, "sites": [["Ca", "2g", 0, 0.5, 0.253], ["Pd", "1a", 0, 0, 0], ["Pd", "1b", 0.5, 0.5, 0], ["Pd", "2g", 0, 0.5, 0.6186], ["As", "1c", 0.5, 0.5, 0.5], ["As", "2g", 0, 0.5, 0.8645], ["P", "1d", 0, 0, 0.5]]}}, "notes_on_the_results": {"notes": ["Through its 6 As and 2 P, Ca shares faces with 4 Ca and 5 Pd, edges with 4 Ca and 4 Pd, and corners with 4 Ca and 12 Pd. Through their 4 As, Pd1 and Pd2 each share edges with 4 Ca and 4 Pd, and corners with 8 Ca and 8 Pd (Pd–As–Pd 116 to 122°). Through its 3 As and 2 P, Pd3 shares faces with 5 Ca, edges with 4 Pd, and corners with 4 Ca and 8 Pd (Pd–As/P–Pd 122 to 123°).", "The formation energy is relative to fcc Ca, fcc Pd (ferromagnetic in r²SCAN, unlike the real metal; the moments lower that metal by about 10 meV per Pd atom), black As (not its usual form) and black P (measured enthalpies usually start from red P or else from white P, which lies higher).", "No lower state came from starting with parallel or opposed spins."]}, "run_times": {"relaxation_and_ground_state": ["The learned potential PET-MAD, first guess at the structure, which DFT may not use (10 atoms): 12 s on 4 vCPUs (AMD EPYC).", "r²SCAN single point, 9 runs (10 atoms): from 14 s (192 k-points, light settings) to 28 s (486 k-points) on 4 vCPUs, summing to 3.1 min.", "r²SCAN single point, 3 runs (20 atoms, spin-polarised, light settings): from 13 s (98 k-points) to 38 s (128 k-points) on 16 vCPUs (AMD EPYC), summing to 64 s.", "r²SCAN relaxation (10 atoms, 196 k-points, 6 steps): 42 s on 4 vCPUs (AMD EPYC).", "r²SCAN relaxation (10 atoms, 486 k-points, 4 steps): 16 s on 16 vCPUs (AMD EPYC).", "r²SCAN single point with band energies (10 atoms, 256 k-points, bands at 126 k-points): 18 s on 16 vCPUs (AMD EPYC).", "Together these used 42 vCPU-minutes."]}}